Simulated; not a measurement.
{"formula": "Mg3CdBr8", "space_group": "R-3m", "property": "refractive index and optical absorption", "method": {"name": "r²SCAN+rVV10 by independent particles, moved to HSE06's gap, without excitons, local fields, phonons or spin–orbit coupling", "program": "dft", "known_error": "In our tests on 54 crystals with direct gaps over 1.2 eV, it missed the refractive index measured below the gap by 3% on average, while Abbe numbers were about a quarter too high, and absorption near the edge was often only half the measured."}, "notes": ["Local fields would lower the index and the absorption most for light polarised perpendicular to its layers. In our tests on four layered semiconductors, that index less the one within the layers was 0.2 to 0.6 too high, so a large birefringence may be half the real one, and a small one many times too small or of the wrong sign.", "The onsets rest on HSE06's gap, which is too narrow in such halides, and leave out excitons, which lower a real edge and so take back part of that error. In our tests on five, that gap lay from 1.5 eV under the measured edge of absorption to 0.3 above it.", "The remaining notes are on the crystal's structure and ground state.", "The gap of a halide in r²SCAN+rVV10 is typically 25 to 35% too narrow, by our tests."], "caution": "Some of these results are doubtful; see the notes after them.", "structure": {"cell": {"a": 7.743, "c": 18.864}, "sites": [["Mg", "9d", 0.5, 0, 0.5], ["Cd", "3b", 0, 0, 0.5], ["Br", "6c", 0, 0, 0.246], ["Br", "18h", 0.1618, 0.8382, 0.0859]], "relaxed_in": "r²SCAN+rVV10", "starting_structure": "a calculated one from the Alexandria database"}, "values": {"refractive_index_at_long_wavelengths": 1.87, "electronic_permittivity": 3.49, "refractive_index_at_589_nm": 1.91, "refractive_index_at_589_nm_by_polarisation": {"across c": 1.92, "along c": 1.88}, "birefringence_at_long_wavelengths": 0.032, "birefringence_at_589_nm": 0.035, "abbe_number": 34, "onset_of_direct_absorption_at_1_per_μm_eV": 4.73, "onset_above_band_gap_eV": 0.26, "onset_of_direct_absorption_at_10_per_μm_eV": 5.97, "direct_absorption_at_589_nm_per_μm": 0, "efficiency_of_an_ideal_solar_cell_0.5_μm_thick_by_direct_absorption_percent": 0.0}, "ground_state": {"method": "r²SCAN+rVV10", "program": "dft", "energy_above_hull_meV_per_atom": 5, "magnetic_order": "none"}, "notes_on_the_results": {"notes": ["Every transition is moved up by 0.66 eV, which makes the least direct gap 4.50 eV, as in HSE06. The band gap in HSE06 is 4.47 eV, and without phonons nothing is absorbed between the two.", "The transition across r²SCAN+rVV10's least direct gap, at Γ, is forbidden or nearly so: its Kane energy 2|p|²/m is under 0.01 eV. The first transition at that point whose mean Kane energy is 1 eV or more lies 0.05 eV higher.", "Some polarisation reaches 1 per μm at 4.59 eV, and at 4.76 eV all of them do, a spread of 0.16 eV. By axis, it is first reached at 4.76 eV across c and 4.59 eV along c.", "Up to 12 eV, the mean ε₂, smoothed by 0.1 eV, has peaks of 2.2 at 6.7 eV, 7.7 at 8.3 eV and 6.3 at 10.2 eV.", "Spin–orbit coupling, which is left out, narrows the band gap by 0.06 eV, and may move the onsets by as much.", "The remaining notes are on the crystal's structure and ground state.", "The crystal's relaxation began in space group C2/m with 12 atoms in the primitive cell, and ended within 0.03 Å of the higher symmetry of space group R-3m."]}, "run_times": {"this_property": ["HSE06 single point with band energies (12 atoms, 16 k-points, bands at 2 k-points): 19 s on 16 vCPUs (Intel Xeon).", "r²SCAN+rVV10 single point with independent-particle optics (12 atoms, 4×4×4 k-mesh, 112 bands, k·p interpolation between the k-points): 47 s on 4 vCPUs (AMD EPYC).", "r²SCAN+rVV10 single point with independent-particle optics (12 atoms, 4×4×4 k-mesh, 1 k-point for the optics, 30 empty bands): 21 s on 4 vCPUs (AMD EPYC).", "Together these used 9.6 vCPU-minutes."]}}